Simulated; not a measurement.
{"formula": "Cu2Ga2TeS3", "space_group": "C2", "property": "large polarons", "method": {"name": "r²SCAN, by Fröhlich's model and Feynman's solution of it, from the band masses, the Born charges and the vibrations at Γ", "program": "dft", "known_error": "In our tests on six simple semiconductors and halides, the electrons' coupling lay within 20% of the value that follows from measurements in five (listed by Devreese, arXiv:cond-mat/0004497) and was half of it in CuCl (whose measured phonon we took from memory), and holes, edges of d or f bands and compounds of Pb, Bi or Po weren't tested."}, "notes": ["Spin–orbit coupling is left out. Where an edge is made of the levels of Te, other than s levels, it can change that carrier's mass severalfold, and the other values change with the mass.", "Masses are in electron masses, at the polar phonons' energy from each band edge, and α is the Fröhlich coupling. The model leaves out short-range forces, which can trap a carrier whatever its α.", "The remaining notes are on the crystal's structure and ground state.", "r²SCAN puts Cu's and Ag's filled d levels too high, so such a compound's gap is typically 0.6 to 1.1 eV too narrow, and can close."], "caution": "Some of these results are doubtful; see the notes after them.", "structure": {"cell": {"a": 12.141, "b": 5.484, "c": 5.513, "beta": 116.31}, "sites": [["Cu", "4c", 0.1382, 0, 0.8629], ["Ga", "4c", 0.1301, 0.5417, 0.3961], ["Te", "2a", 0, 0.2593, 0], ["S", "2b", 0, 0.78, 0.5], ["S", "4c", 0.25, 0.2769, 0.746]], "relaxed_in": "r²SCAN", "starting_structure": "a calculated one from the Open Quantum Materials Database"}, "values": {"electron_frohlich_coupling": 0.198, "electron_polaron_binding_meV": 7.4, "electron_polaron_mass_m_e": 0.16, "hole_frohlich_coupling": 0.38, "hole_polaron_binding_meV": 14, "hole_polaron_mass_m_e": 0.59, "mean_longitudinal_polar_phonon_meV": 37}, "ground_state": {"method": "r²SCAN", "program": "dft", "energy_above_hull_meV_per_atom": 42, "magnetic_order": "none"}, "notes_on_the_results": {"notes": ["ε∞ is 8.56 and ε₀ is 11.1, and 1/ε∞ − 1/ε₀, as a mean over directions, is 0.0264. The longitudinal polar modes that screen most lie between 27 and 45 meV.", "Electrons, at Γ: the conductivity mass is 0.16, and α uses ⟨√m⟩² = 0.15. Summed over the polar modes, α is 0.20, and with a mean phonon of 37 meV the length √(ħ/2mω) is 25.9 Å. The polaron is bound by 7.4 meV, and its mass is 0.16.", "Holes, at Γ: the conductivity mass is 0.55, and α uses ⟨√m⟩² = 0.57. Summed over the polar modes, α is 0.38, and with a mean phonon of 38 meV the length √(ħ/2mω) is 13.3 Å. The polaron is bound by 14.4 meV, and its mass is 0.59. With the band's anisotropy, the coupling adds to the polaron's mass, to first order, as α = 0.49 would in a round band. By direction and band, the masses run from about 0.17 to 1.6 or more, so one mass stands for them only roughly.", "Each band within 0.12 eV of an edge is calculated out to 0.4 Å⁻¹ from it, and interpolated smoothly between the calculated directions. The conductivity mass is from the carriers' mean squared speed in those bands, by Boltzmann's weights. Their kT is set to two fifths of the phonons' energy, so that a parabolic band's current would be carried at that energy.", "For the coupling and the range of masses, a band is taken as a parabola in each direction, which understates α and the polaron's mass where it flattens further out. Where it doesn't reach the phonons' energy, the parabola is fitted where it comes nearest to that, and is rough. In the coupling, a split-off band counts by its Boltzmann factor at 300 K, or is left out if it's over 0.04 eV away and flat in some direction. A polaron's mass is the conductivity mass times the factor that Feynman's whole solution gives for the ellipsoid that best fits its band.", "With so narrow a calculated gap, ε∞ and a light band's mass can be far off, and the polarons' values with them."]}, "run_times": {"this_property": ["r²SCAN DFPT Γ-point phonons, permittivity and Born charges with their ground state (8 atoms, 128 k-points, 432-point k-mesh for the density and further k-points of its own for the field's response): 2.4 min on 16 vCPUs (AMD EPYC).", "r²SCAN single point with band energies (8 atoms, 128 k-points, bands at 105 k-points): 30 s on 4 vCPUs (AMD EPYC).", "Together these used 40 vCPU-minutes."]}}